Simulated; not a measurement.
{"formula": "LaPd2Al3", "space_group": "Cmcm", "property": "relaxed structure and formation energy", "method": {"name": "r²SCAN", "program": "dft", "known_error": "On alloys and other crystals with few anions or none in our tests, it missed measured formation enthalpies by 0.05 eV per atom and volumes by 1.5% on average. Its competing phases and elements may have used any of our builds. Put on one zero, their energies agreed within 0.13 meV per atom in nine of ten, but about one magnetic run in fifty ended in another state."}, "notes": ["A learned potential took the relaxation's first steps, and DFT finished it. No distortion of lower symmetry was looked for, except any that an order of spins or orbitals brings, so the crystal may be unstable against one.", "The hull is built from a list of measured and predicted phases of these elements, in the same method. Most of those were relaxed by a learned potential and then loosely by DFT, which in a few left the potential's cell as it was.", "In our tests the cohesive energies of 22 transition metals missed by 0.4 eV per atom on average, and a compound carries its elements' errors in proportion.", "The states at the Fermi level are averaged over about 0.1 eV.", "A label such as Al1 counts that element's sites, in the structure's order.", "The formation energy is relative to double hcp La, fcc Pd (ferromagnetic in r²SCAN, unlike the real metal; the moments lower that metal by about 10 meV per Pd atom) and fcc Al."], "structure": {"cell": {"a": 10.297, "b": 8.126, "c": 5.448}, "sites": [["La", "4c", 0, 0.1568, 0.25], ["Pd", "8e", 0.2951, 0, 0], ["Al", "4c", 0, 0.5603, 0.25], ["Al", "8g", 0.1903, 0.7786, 0.25]], "relaxed_in": "r²SCAN", "before_relaxation": {"source": "a calculated one from the Alexandria database", "space_group": "Cmcm", "cell": {"a": 10.279, "b": 8.186, "c": 5.489}, "sites": [["La", "4c", 0, 0.1587, 0.25], ["Pd", "8e", 0.2934, 0, 0], ["Al", "4c", 0, 0.5585, 0.25], ["Al", "8g", 0.1874, 0.7793, 0.25]]}}, "values": {"formation_energy_eV_per_atom": -0.842, "energy_above_hull_meV_per_atom": 36, "cohesive_energy_eV_per_atom": 4.66, "band_gap_eV": 0.0, "states_at_fermi_level_per_eV_per_atom": 0.44, "unenhanced_sommerfeld_coefficient_mJ_per_K2_per_mol_of_atoms": 1.05, "density_g_per_cm3": 6.3, "volume_Å3_per_atom": 18.99, "magnetic_order": "none", "dimensions_of_bonding": 3, "is_polar": false, "nearest_neighbours_Å": {"Pd–Al": 2.5, "La–Al": 3.28}, "neighbours": {"La": "11 Al at 3.28 to 3.64 Å, 4 Pd at 3.57 Å and 2 La at 3.73 Å", "Pd": "6 Al (2 at 2.50, 2 at 2.56 and 2 at 2.65 Å), 2 Pd at 2.72 Å and 2 La at 3.57 Å", "Al1": "4 Pd at 2.56 Å, 4 Al (2 at 2.64 and 2 at 2.90 Å) and 3 La (1 at 3.28 and 2 at 3.56 Å)", "Al2": "4 Pd (2 at 2.50 and 2 at 2.65 Å), 3 Al (1 at 2.64 and 2 at 3.02 Å) and 4 La (1 at 3.34, 2 at 3.40 and 1 at 3.64 Å)"}, "lowest_mixture_of_other_formulas": [{"formula": "LaPdAl3", "space_group": "I4mm", "share_of_atoms": 0.417, "formation_energy_eV_per_atom": -0.747, "structure_is_from": "Alexandria"}, {"formula": "La3Pd4Al4", "space_group": "Immm", "share_of_atoms": 0.306, "formation_energy_eV_per_atom": -0.875, "structure_is_from": "Alexandria"}, {"formula": "PdAl", "space_group": "P2_13", "share_of_atoms": 0.278, "formation_energy_eV_per_atom": -0.926, "structure_is_from": "the Materials Project"}], "energy_above_that_mixture_meV_per_atom": -5}, "measured": ["Measured on LaAl3Pd2 (P6/mmm): band gap 0 eV (a metal, no gap).", "Measured on LaAl3Pd2 (P6/mmm): volume 18.51 Å³/atom (diffraction)."], "notes_on_the_results": {"notes": ["The crystal lies 36 meV per atom above another structure of this formula, a measured one (COD 1522022) in space group P6/mmm. That structure has a formation energy of −0.877 eV per atom and 18.6 Å³ per atom, and is listed with 6 atoms in its primitive cell. On its own mesh of k-points, that structure's gap is zero in r²SCAN.", "The relaxed crystal is itself among the listed phases, one built by analogy with a form of LaNi₂Al₃.", "No lower state came from starting with parallel or opposed spins."]}, "run_times": {"relaxation_and_ground_state": ["The learned potential PET-MAD, first guess at the structure, which DFT may not use (12 atoms): 12 s on 4 vCPUs (AMD EPYC).", "r²SCAN single point, 7 runs (12 atoms): from 12 s (192 k-points, light settings) to 31 s (160 k-points, spin-polarised, light settings) on 4 vCPUs (Intel Xeon), summing to 2.5 min.", "r²SCAN single point, 5 runs: from 8 s (12 atoms, 420 k-points) to 18 s (24 atoms, 80 k-points, spin-polarised, light settings) on 16 vCPUs, summing to 67 s.", "r²SCAN relaxation, 2 runs (12 atoms): 9 s (180 k-points, 6 steps) and 9 s (420 k-points, 4 steps) on 16 vCPUs (AMD EPYC).", "r²SCAN single point with band energies (12 atoms, 192 k-points, bands at 180 k-points): 9 s on 16 vCPUs (AMD EPYC).", "Together these used 36 vCPU-minutes."]}}